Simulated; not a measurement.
{"formula": "AgSbCl6", "space_group": "P4_2/m", "property": "relaxed structure and formation energy", "method": {"name": "r²SCAN+rVV10", "program": "dft"}, "notes": ["The values with spin–orbit coupling rest on a further run, with no atom moved. All the others leave it out.", "The hull is built from a list of measured and predicted phases of these elements, in the same method. Most of those were relaxed by a learned potential and then loosely by DFT, which in a few left the potential's cell as it was.", "In our tests the cohesive energies of 22 transition metals missed by 0.4 eV per atom on average, and a compound carries its elements' errors in proportion.", "A label such as Cl1 counts that element's sites, in the structure's order.", "The formation energy is relative to fcc Ag, rhombohedral Sb and Cl₂ molecules.", "Our list of phases has no other structure of this formula, so none was compared.", "r²SCAN+rVV10 puts Cu's and Ag's filled d levels too high, so such a compound's gap is typically 1 to 2 eV too narrow, and can close."], "values": {"formation_energy_eV_per_atom": -0.886, "energy_above_hull_meV_per_atom": 0, "cohesive_energy_eV_per_atom": 2.62, "band_gap_eV": 1.47, "gap_is_direct": false, "least_direct_gap_eV": 1.58, "density_g_per_cm3": 3.64, "volume_Å3_per_atom": 25.25, "magnetic_order": "none", "formation_energy_with_spin_orbit_eV_per_atom": -0.881, "band_gap_with_spin_orbit_eV": 1.45, "least_direct_gap_with_spin_orbit_eV": 1.56, "dimensions_of_bonding": 3, "is_polar": false, "nearest_neighbours_Å": {"Sb–Cl": 2.38, "Ag–Cl": 2.65}, "neighbours": {"Ag": "8 Cl (4 at 2.65 and 4 at 3.29 Å) [distorted AgCl₈ triangular dodecahedron]", "Sb": "6 Cl (2 at 2.38 and 4 at 2.41 Å) [SbCl₆ octahedron]", "Cl1": "1 Sb at 2.38 Å and 2 Ag at 3.29 Å", "Cl2": "1 Sb at 2.41 Å and 1 Ag at 2.65 Å (Sb–Cl–Ag 107°)"}, "lowest_mixture_of_other_formulas": [{"formula": "SbCl5", "space_group": "P2_1/c", "share_of_atoms": 0.625, "formation_energy_eV_per_atom": -0.907, "structure_is_from": "the Materials Project"}, {"formula": "Ag3Cl4", "space_group": "P-1", "share_of_atoms": 0.292, "formation_energy_eV_per_atom": -0.66, "structure_is_by_analogy": true}, {"formula": "SbCl3", "space_group": "Pnma", "share_of_atoms": 0.083, "formation_energy_eV_per_atom": -1.099, "structure_is_from": "the Materials Project"}], "energy_above_that_mixture_meV_per_atom": -35}, "structure": {"cell": {"a": 6.114, "c": 10.81}, "sites": [["Ag", "2e", 0, 0, 0.25], ["Sb", "2c", 0, 0.5, 0], ["Cl", "4j", 0.2385, 0.1928, 0], ["Cl", "8k", 0.2231, 0.6662, 0.1575]], "relaxed_in": "r²SCAN+rVV10", "before_relaxation": {"source": "a calculated one, made by putting other elements into a structure from the Materials Project or the Crystallography Open Database and relaxing it with the learned potential PET-OMat", "space_group": "P4_2/m", "cell": {"a": 6.597, "c": 11.236}, "sites": [["Ag", "2e", 0, 0, 0.25], ["Sb", "2c", 0, 0.5, 0], ["Cl", "4j", 0.2601, 0.2489, 0], ["Cl", "8k", 0.1847, 0.6866, 0.1543]]}}, "notes_on_the_results": {"notes": ["DFT reaches this structure both by itself and after a learned potential has taken the relaxation's first steps. No distortion of lower symmetry was looked for, except any that an order of spins or orbitals brings, so the crystal may be unstable against one.", "Through its 8 Cl, Ag shares edges with 2 Ag and 4 Sb. Through its 6 Cl, Sb shares edges with 4 Ag.", "The relaxed crystal is itself among the listed phases, one built by analogy with a form of NaSbCl₆.", "No moments survive from a start with parallel spins.", "The band gap is indirect, from M to Γ. The least direct gap lies at Γ."], "on_the_method": {"known_error": "On compounds with a large volume per atom in our tests, it missed measured formation enthalpies by 0.06 eV per atom and volumes by 1.7% on average. Its competing phases and elements may have used any of our builds. Put on one zero, their energies agreed within 0.13 meV per atom in nine of ten, but about one magnetic run in fifty ended in another state."}}, "run_times": {"relaxation_and_ground_state": ["r²SCAN+rVV10 single point, 3 runs (16 atoms): from 12 s (16 k-points) to 23 s (18 k-points, spin-polarised) on 4 vCPUs (Intel Xeon), summing to 56 s.", "r²SCAN+rVV10 single point (16 atoms, 100 k-points): 10 s on 16 vCPUs (Intel Xeon).", "r²SCAN+rVV10 relaxation, 2 runs (16 atoms): 12 s (36 k-points, 6 steps) and 19 s (18 k-points, 7 steps) on 16 vCPUs (Intel Xeon).", "r²SCAN+rVV10 relaxation (16 atoms, 16 k-points, 2 steps): 10 s on 4 vCPUs (Intel Xeon).", "r²SCAN+rVV10 single point with band energies (16 atoms, 36 k-points, bands at 29 k-points): 11 s on 16 vCPUs (Intel Xeon).", "r²SCAN+rVV10 single point with band energies (16 atoms, 36 k-points, bands at 6 k-points): 16 s on 4 vCPUs (Intel Xeon).", "r²SCAN+rVV10+SOC single point with band energies (16 atoms, 16 k-points, bands at 7 k-points): 19 s on 16 vCPUs (Intel Xeon).", "Together these used 24 vCPU-minutes."]}}